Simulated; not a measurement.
{"formula": "Li2VO2(PO4)", "space_group": "Pna2_1", "property": "band gap", "method": {"name": "HSE06, without phonons or spin–orbit coupling, but for the values that name the coupling", "program": "dft"}, "notes": ["HSE06's band edges were sought on its k-mesh, at points where the ground state's bands lie at or near their edges, and where its own levels pointed to a narrower gap. So a place that symmetry doesn't fix is usually taken from those bands, and is only rough.", "Coordinates of k are in the reciprocal axes of the conventional cell."], "structure": {"cell": {"a": 10.295, "b": 4.63, "c": 8.52}, "sites": [["Li", "4a", 0.0885, 0.0262, 0], ["Li", "4a", 0.1317, 0.5343, 0.2976], ["V", "4a", 0.1094, 0.481, 0.6792], ["P", "4a", 0.2181, 0.0827, 0.4809], ["O", "4a", 0.0121, 0.2992, 0.1501], ["O", "4a", 0.0489, 0.2564, 0.8064], ["O", "4a", 0.0817, 0.232, 0.4894], ["O", "4a", 0.2125, 0.7361, 0.1182], ["O", "4a", 0.215, 0.757, 0.49], ["O", "4a", 0.221, 0.6876, 0.8236]], "relaxed_in": "r²SCAN", "starting_structure": "a calculated one from the Materials Project"}, "values": {"band_gap_eV": 4.88, "gap_type": "indirect", "valence_top_at": "zone-boundary point k = (0.5, 0, 0)", "conduction_bottom_at": "near k = (0.5, 0.5, 0.17)", "least_direct_gap_eV": 4.93, "least_direct_gap_at": "near k = (0.5, 0.5, 0.25)", "band_gap_with_spin_orbit_eV": 4.88}, "ground_state": {"method": "r²SCAN", "program": "dft", "energy_above_hull_meV_per_atom": 4, "band_gap_eV": 3.55, "magnetic_order": "none"}, "notes_on_the_results": {"notes": ["Spin–orbit coupling doesn't change the gap in r²SCAN on this structure, and so is taken not to change HSE06's."], "on_the_method": {"known_error": "In our tests on 35 oxides of early transition metals to which it gave over 4 eV, HSE06's gap was always wider than the measured one, mostly an edge of absorption, by 1.0 eV on average."}}, "run_times": {"this_property": ["HSE06 single point with band energies (40 atoms, 16 k-points, bands at 7 k-points): 88 s on 16 vCPUs (AMD EPYC).", "r²SCAN+SOC single point with band energies (40 atoms, 45 k-points, with a search for the band edges over many further k-points): 2.6 min on 16 vCPUs (AMD EPYC).", "Together these used 66 vCPU-minutes.", "Of these, the runs added for a study of the band edges with spin–orbit coupling (methods run: r²SCAN+SOC) used 42 vCPU-minutes.", "A calculation may also rest on runs that weren't added for it."]}}